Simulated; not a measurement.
{"formula": "AgPdCrO4", "space_group": "Imma", "property": "magnetic ground state among collinear orders", "method": {"name": "r²SCAN+U (U = 1 eV on Cr)", "program": "dft", "known_error": "On oxides and halides with a U in our tests, it told rightly whether a magnet has a net moment or is an antiferromagnet in 158 of 184, missed measured ordered moments by 0.3 μB on average, and gave an order to 10 of 11 that really have none. Its competing phases and elements may have used one too. Put on one zero, their energies agreed within 0.13 meV per atom in nine of ten, but about one magnetic run in fifty ended in another state."}, "notes": ["The moments are spins alone, and a site's is that within a sphere whose radius is about 0.4 of its atom's shortest bond.", "In our tests on oxides, the gap in r²SCAN with a U missed measured ones by 0.5 eV on average, and was about as often too wide as too narrow."], "caution": "Some of these results are doubtful; see the notes after them.", "values": {"magnetic_order": "antiferromagnetic", "kind_of_order_is_decided_in_this_method": true, "net_moment_μB_per_formula_unit": 0.0, "site_moments_μB": {"Cr": [2.4, -2.4]}, "list_of_orders": [{"order": "the ground state's order (spins opposed in all of the Cr–Cr pairs at 3.04 Å, none at 5.37 Å and none at 6.33 Å)", "energy_meV_per_magnetic_atom": -10.4}, {"order": "spins opposed in none of the Cr–Cr pairs at 3.04 Å, all at 5.37 Å and none at 6.33 Å", "energy_meV_per_magnetic_atom": -7.1}, {"order": "spins opposed in all of the Cr–Cr pairs at 3.04 Å, half at 5.37 Å and all at 6.33 Å", "energy_meV_per_magnetic_atom": -5.5}, {"order": "spins opposed in half of the Cr–Cr pairs at 3.04 Å, half at 5.37 Å and all at 6.33 Å", "energy_meV_per_magnetic_atom": -5.0}, {"order": "parallel spins", "energy_meV_per_magnetic_atom": 0}]}, "structure": {"cell": {"a": 6.046, "b": 6.339, "c": 8.677}, "sites": [["Ag", "4e", 0, 0.25, 0.6401], ["Pd", "4a", 0, 0, 0], ["Cr", "4c", 0.25, 0.25, 0.25], ["O", "8h", 0, 0.0469, 0.2324], ["O", "8i", 0.2133, 0.25, 0.0203]], "relaxed_in": "r²SCAN+U (U = 1 eV on Cr)", "starting_structure": "a calculated one from the Alexandria database"}, "ground_state": {"method": "r²SCAN+U", "program": "dft", "energy_above_hull_meV_per_atom": 46}, "notes_on_the_results": {"notes": ["By their coarse meshes of k-points, the list's energies can be several meV off.", "Spins are opposed in all of the Cr–Cr pairs at 3.02 Å. The spins form alternating (100) layers, 3.0 Å apart.", "This is the lowest state found from nine collinear starts. The list's distances and energies, per Cr, are from rougher runs with fewer k-points, on the structure relaxed from parallel spins. With the two compared states relaxed and with the full k-points, this state lies 11.6 meV per Cr below parallel spins. The list leaves out further states, from −5.0 up."]}}